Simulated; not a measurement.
{"series": "On SnF₄(001), one Sn atom takes one hfac after another", "what_changes": "their number", "about": "These values are gathered from the members' own records, and the series may have further members that aren't given here. A pair of members is compared in the methods that have both. The methods disagree on it if two put it in opposite orders, each by more than any stated margin, and it's otherwise too close to tell if one is within that margin. Signs are counted likewise. A percentage is null where the mean size is within the margin. Agreement between methods doesn't show that they're right.", "quantities": [{"quantity": "the energy to take up the last ligand from its acid, in eV", "methods_and_checks": ["A model of a step in thermal atomic layer etching. Materials and reagents are varied systematically, so this pair needn't be a known or workable etch. Each value is the energy of its equation's right side less the left, so a large positive one is a very unfavourable step. What isn't in square brackets is a gas. Each gas is the one written molecule, though some would condense or form dimers, as those of Al and Ga do strongly. Plane-wave PAW DFT, with no zero-point terms. Learned potentials proposed the structures, r²SCAN+rVV10 converged them, and any other method is a single point on those. RPBE has no dispersion term, so can put a state that dispersion binds, as it does a large adsorbed molecule, far too high. This sort missed our check against the temperatures at which chlorosilanes and TiCl₄ begin to etch fluoride powders, which tests only an order. Over 17 cases, the energy of an atom's whole removal from one flat face in r²SCAN+rVV10 put 28 of 38 like pairs (74%) in the measured order, where the mark was 75% and chance gives 50%. Those cases rest on seven slabs, and no other ligand or sort of surface was tested. With two or more ligands on the atom, one search alone can miss a far lower form. "], "members": [{"member": "1", "note": "[surface] + Hhfac → [Sn with 1 hfac] + HF. hfac is hexafluoroacetylacetonate.", "r²SCAN+rVV10": -0.04, "HSE06-D3(BJ)": 0.16, "rev-vdW-DF2": 0.14, "RPBE": 1.02, "ωB97M-V": -0.04}, {"member": "2", "note": "No reliable value was found."}, {"member": "3", "note": "[Sn with 2 hfac] + Hhfac → [Sn with 3 hfac] + HF. With 3 hfac, the Sn atom has moved 2.7 Å from its site, and is already partly removed. hfac is hexafluoroacetylacetonate. By a learned potential, the surface with 3 hfac on its Sn atom and 3 F fewer is metastable by about 0.5 eV. Its own record lists a doubt.", "r²SCAN+rVV10": 0.76, "HSE06-D3(BJ)": 0.87, "rev-vdW-DF2": 1.09, "ωB97M-V": 0.67}, {"member": "4", "note": "[Sn with 3 hfac] + Hhfac → [Sn with 4 hfac] + HF. With 3 hfac, the Sn atom has moved 2.7 Å from its site, and is already partly removed. With 4 hfac, the Sn atom has moved 5.5 Å from its site, and is already partly removed. hfac is hexafluoroacetylacetonate. By a learned potential, the surface with 3 hfac on its Sn atom and 3 F fewer is metastable by about 0.5 eV. Its own record lists a doubt.", "r²SCAN+rVV10": 0.74, "HSE06-D3(BJ)": 0.75, "rev-vdW-DF2": 0.63, "ωB97M-V": 0.63}]}, {"quantity": "the energy for the atom to leave with its ligands, in eV", "methods_and_checks": ["A model of a step in thermal atomic layer etching. Materials and reagents are varied systematically, so this pair needn't be a known or workable etch. Each value is the energy of its equation's right side less the left, so a large positive one is a very unfavourable step. What isn't in square brackets is a gas. Each gas is the one written molecule, though some would condense or form dimers, as those of Al and Ga do strongly. Plane-wave PAW DFT, with no zero-point terms. Learned potentials proposed the structures, r²SCAN+rVV10 converged them, and any other method is a single point on those. RPBE has no dispersion term, so can put a state that dispersion binds, as it does a large adsorbed molecule, far too high. This sort missed our check against the temperatures at which chlorosilanes and TiCl₄ begin to etch fluoride powders, which tests only an order. Over 17 cases, the energy of an atom's whole removal from one flat face in r²SCAN+rVV10 put 28 of 38 like pairs (74%) in the measured order, where the mark was 75% and chance gives 50%. Those cases rest on seven slabs, and no other ligand or sort of surface was tested. With two or more ligands on the atom, one search alone can miss a far lower form. "], "members": [{"member": "1", "note": "[Sn with 1 hfac] → [vacancy] + SnF₃(hfac).", "r²SCAN+rVV10": 4.38, "HSE06-D3(BJ)": 3.72, "rev-vdW-DF2": 3.05, "RPBE": 0.59, "ωB97M-V": 4.14}, {"member": "2", "note": "[Sn with 2 hfac] → [vacancy] + SnF₂(hfac)₂.", "r²SCAN+rVV10": 3.46, "HSE06-D3(BJ)": 2.66, "rev-vdW-DF2": 2.55, "RPBE": -0.01, "ωB97M-V": 3.22}, {"member": "3", "note": "[Sn with 3 hfac] → [vacancy] + SnF(hfac)₃. With 3 hfac, the Sn atom has moved 2.7 Å from its site, and is already partly removed. By a learned potential, the surface with 3 hfac on its Sn atom and 3 F fewer is metastable by about 0.5 eV. Its own record lists a doubt.", "r²SCAN+rVV10": 2.98, "HSE06-D3(BJ)": 2.13, "rev-vdW-DF2": 1.81, "ωB97M-V": 2.81}, {"member": "4", "note": "[Sn with 4 hfac] → [vacancy] + Sn(hfac)₄. With 4 hfac, the Sn atom has moved 5.5 Å from its site, and is already partly removed. Its own record lists a doubt.", "r²SCAN+rVV10": 2.33, "HSE06-D3(BJ)": 1.62, "rev-vdW-DF2": 1.33, "RPBE": -1.64, "ωB97M-V": 2.25}]}, {"quantity": "the energy of the whole removal from this site, in eV", "methods_and_checks": ["A model of a step in thermal atomic layer etching. Materials and reagents are varied systematically, so this pair needn't be a known or workable etch. Each value is the energy of its equation's right side less the left, so a large positive one is a very unfavourable step. What isn't in square brackets is a gas. Each gas is the one written molecule, though some would condense or form dimers, as those of Al and Ga do strongly. Plane-wave PAW DFT, with no zero-point terms. Learned potentials proposed the structures, r²SCAN+rVV10 converged them, and any other method is a single point on those. RPBE has no dispersion term, so can put a state that dispersion binds, as it does a large adsorbed molecule, far too high. This sort missed our check against the temperatures at which chlorosilanes and TiCl₄ begin to etch fluoride powders, which tests only an order. Over 17 cases, the energy of an atom's whole removal from one flat face in r²SCAN+rVV10 put 28 of 38 like pairs (74%) in the measured order, where the mark was 75% and chance gives 50%. Those cases rest on seven slabs, and no other ligand or sort of surface was tested. With two or more ligands on the atom, one search alone can miss a far lower form. "], "members": [{"member": "1", "note": "[surface] + Hhfac → [vacancy] + SnF₃(hfac) + HF.", "r²SCAN+rVV10": 4.34, "HSE06-D3(BJ)": 3.88, "rev-vdW-DF2": 3.19, "RPBE": 1.6, "ωB97M-V": 4.1}, {"member": "2", "note": "[surface] + 2 Hhfac → [vacancy] + SnF₂(hfac)₂ + 2 HF.", "r²SCAN+rVV10": 3.74, "HSE06-D3(BJ)": 3.37, "rev-vdW-DF2": 2.74, "ωB97M-V": 3.5}, {"member": "3", "note": "[surface] + 3 Hhfac → [vacancy] + SnF(hfac)₃ + 3 HF. Its own record lists a doubt.", "r²SCAN+rVV10": 4.02, "HSE06-D3(BJ)": 3.72, "rev-vdW-DF2": 3.08, "RPBE": 2.22, "ωB97M-V": 3.76}, {"member": "4", "note": "[surface] + 4 Hhfac → [vacancy] + Sn(hfac)₄ + 4 HF. Its own record lists a doubt.", "r²SCAN+rVV10": 4.12, "HSE06-D3(BJ)": 3.95, "rev-vdW-DF2": 3.24, "RPBE": 3.04, "ωB97M-V": 3.83}]}, {"quantity": "the energy of the whole removal from the bulk crystal, in eV", "methods_and_checks": ["A model of a step in thermal atomic layer etching. Materials and reagents are varied systematically, so this pair needn't be a known or workable etch. Each value is the energy of its equation's right side less the left, so a large positive one is a very unfavourable step. What isn't in square brackets is a gas. Each gas is the one written molecule, though some would condense or form dimers, as those of Al and Ga do strongly. Plane-wave PAW DFT, with no zero-point terms. Learned potentials proposed the structures, r²SCAN+rVV10 converged them, and any other method is a single point on those. RPBE has no dispersion term, so can put a state that dispersion binds, as it does a large adsorbed molecule, far too high. This sort missed our check against the temperatures at which chlorosilanes and TiCl₄ begin to etch fluoride powders, which tests only an order. Over 17 cases, the energy of an atom's whole removal from one flat face in r²SCAN+rVV10 put 28 of 38 like pairs (74%) in the measured order, where the mark was 75% and chance gives 50%. Those cases rest on seven slabs, and no other ligand or sort of surface was tested. With two or more ligands on the atom, one search alone can miss a far lower form. "], "members": [{"member": "1", "note": "[Sn's share of the crystal] + Hhfac → SnF₃(hfac) + HF.", "r²SCAN+rVV10": 1.9, "HSE06-D3(BJ)": 1.58, "rev-vdW-DF2": 1.38, "RPBE": 0.43, "ωB97M-V": 1.76}, {"member": "2", "note": "[Sn's share of the crystal] + 2 Hhfac → SnF₂(hfac)₂ + 2 HF.", "r²SCAN+rVV10": 1.3, "HSE06-D3(BJ)": 1.07, "rev-vdW-DF2": 0.93, "RPBE": 0.36, "ωB97M-V": 1.17}, {"member": "3", "note": "[Sn's share of the crystal] + 3 Hhfac → SnF(hfac)₃ + 3 HF. Its own record lists a doubt.", "r²SCAN+rVV10": 1.59, "HSE06-D3(BJ)": 1.42, "rev-vdW-DF2": 1.27, "RPBE": 1.04, "ωB97M-V": 1.42}, {"member": "4", "note": "[Sn's share of the crystal] + 4 Hhfac → Sn(hfac)₄ + 4 HF. Its own record lists a doubt.", "r²SCAN+rVV10": 1.68, "HSE06-D3(BJ)": 1.65, "rev-vdW-DF2": 1.43, "RPBE": 1.86, "ωB97M-V": 1.5}], "agreement": {"margin": 0.03, "all methods but RPBE": {"on_each_member's_sign": {"agree": 4, "disagree": 0}, "on_each_pair's_order": {"agree": 5, "disagree": 1}}, "all methods": {"on_each_member's_sign": {"agree": 4, "disagree": 0}, "on_each_pair's_order": {"agree": 4, "disagree": 2}}, "HSE06-D3(BJ) against r²SCAN+rVV10": {"on_each_member's_sign": {"agree": 4, "disagree": 0}, "on_each_pair's_order": {"agree": 5, "disagree": 1}, "mean_difference": -0.188, "mean_absolute_difference_as_percent_of_the_mean_size": 11.6, "mean_absolute_difference_in_changes_between_members_as_percent_of_their_mean_size": 49.2}, "rev-vdW-DF2 against r²SCAN+rVV10": {"on_each_member's_sign": {"agree": 4, "disagree": 0}, "on_each_pair's_order": {"agree": 5, "disagree": 1}, "mean_difference": -0.365, "mean_absolute_difference_as_percent_of_the_mean_size": 22.6, "mean_absolute_difference_in_changes_between_members_as_percent_of_their_mean_size": 45.5}, "ωB97M-V against r²SCAN+rVV10": {"on_each_member's_sign": {"agree": 4, "disagree": 0}, "on_each_pair's_order": {"agree": 6, "disagree": 0}, "mean_difference": -0.155, "mean_absolute_difference_as_percent_of_the_mean_size": 9.6, "mean_absolute_difference_in_changes_between_members_as_percent_of_their_mean_size": 9.5}, "RPBE against r²SCAN+rVV10": {"on_each_member's_sign": {"agree": 4, "disagree": 0}, "on_each_pair's_order": {"agree": 4, "disagree": 2}, "mean_difference": -0.695, "mean_absolute_difference_as_percent_of_the_mean_size": 48.5, "mean_absolute_difference_in_changes_between_members_as_percent_of_their_mean_size": 282.5}}}]}